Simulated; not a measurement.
{"formula": "Cd3O2S", "space_group": "Cc", "property": "point defect", "of": {"defect": "Mn on Cd's site", "site": ["Cd", "4a", 0.0561, 0.2263, 0.5059]}, "method": {"name": "HSE06 supercell at one k-point, with the atoms held where r²SCAN left them after a search in PBEsol, and corrected for its size", "program": "VASP 6.6.1, with our DFT code for the band gap and the permittivities, and pydefect 0.10.1 for the correction", "known_error": "Twelve levels of V to Ni in five semiconductors, none an oxide or halide, lay 0.2 eV too near the valence band on average and up to 0.75."}, "notes": ["Charges from +3 to −1 were calculated, in a supercell of 48 atoms whose images lie 9.9 Å apart. There, at one mean-value k-point, away from Γ, VASP relaxed 30 defect structures with PBEsol, and then, with r²SCAN, the best at each charge that the defect held. A relaxation stops, often at its first step in the second functional, once it is predicted to gain under 4 meV more in the first or 8 meV in the second, and that gain is counted. One that runs out of steps may have up to 50 meV left. The size correction (after Kumagai and Oba) uses a static permittivity of 10.9 to 11.1 by axis, from our DFT code's perturbation theory with r²SCAN. That functional gives this crystal a direct gap of only 0.42 eV, so the permittivity is a rough one, from a coarse k-mesh that avoids the points of high symmetry. Of three sites it is on the one that is lowest at a charge of +3, by 0.07 and 0.13 eV in PBEsol. Its other charges were started only there, and on another site its levels may differ.", "VASP then ran HSE06 on four of the defect's structures and on the perfect cell, with the atoms held. Those are the states that were stable in r²SCAN or might become so, with any other spin that lay lowest in PBEsol but that neither of the two could hold, and the hybrid hasn't tested any other charge. The valence-band top is the perfect cell's highest level, moved by r²SCAN's step from its k-point to the true top, and the gap of 1.1 eV is HSE06's by our DFT code.", "Only the nearest neighbours are listed, so longer bonds may be left out.", "The remaining notes are on the crystal's structure and ground state.", "The gap of an oxide of Zn, Cd, In or tetravalent Sn in r²SCAN is often half the real one."], "caution": "Some of these results are doubtful; see the notes after them.", "structure": {"cell": {"a": 6.493, "b": 11.371, "c": 6.449, "beta": 108.76}, "sites": [["Cd", "4a", 0, 0.0804, 0], ["Cd", "4a", 0.0561, 0.2263, 0.5059], ["Cd", "4a", 0.0568, 0.3956, 0.0427], ["O", "4a", 0.4116, 0.2587, 0.6427], ["O", "4a", 0.4101, 0.4185, 0.1387], ["S", "4a", 0.4112, 0.0903, 0.1324]], "relaxed_in": "r²SCAN", "starting_structure": "a calculated one from the Alexandria database"}, "values": {"host_band_gap_eV": 1.14, "stable_charges": [2, 1, 0], "transition_levels": [{"charges": "+2/+1", "above_valence_band_eV": 0.02, "below_conduction_band_eV": 1.12}, {"charges": "+1/0", "above_valence_band_eV": 0.61, "below_conduction_band_eV": 0.54}]}, "ground_state": {"method": "r²SCAN", "program": "our DFT code", "energy_above_hull_meV_per_atom": 88, "magnetic_order": "none"}, "notes_on_the_results": {"notes": ["As the Fermi level rises through the gap, the defect's charge goes from +2 to +1, then 0. (+2/+1) lies 0.02 eV above the valence-band top and 1.12 eV below the conduction-band bottom. (+1/0) lies 0.61 eV above the valence-band top and 0.54 eV below the conduction-band bottom. No negative state was found to be stable in the gap.", "Counting from the valence-band top, the study from r²SCAN's energies, in the same gap, has (+3/+2) at 0.21 eV; (+2/+1) at 0.45 eV; (+1/0) at 0.96 eV.", "At a charge of +2, with three unpaired electrons and 95% of the atoms' spin on one Mn, it has 3 O at 1.72 to 1.81 Å and 1 S at 2.32 Å, where Cd had 3 O at 2.21 to 2.23 Å and 1 S at 2.53 Å. At a charge of +1, with four unpaired electrons and 97% of the atoms' spin on one Mn, it has 3 O at 1.85 to 1.89 Å and 1 S at 2.43 Å, where Cd had 3 O at 2.21 to 2.23 Å and 1 S at 2.53 Å. At a charge of 0, with five unpaired electrons and 96% of the atoms' spin on one Mn, it has 3 O at 2.02 to 2.06 Å and 1 S at 2.44 Å, where Cd had 3 O at 2.21 to 2.23 Å and 1 S at 2.53 Å.", "Where Mn has a partly filled d or f shell, its levels are less sure, since its structures and spins come from semilocal functionals, and a hybrid too can misplace such a shell. That near the valence-band top, and at so high a charge, (+2/+1) may not lie in the gap at all, given the error of the correction for the cell's size."]}, "run_times": {"this_property": ["Our DFT code, r²SCAN single point (12 atoms, 36 k-points): 7 s on 4 vCPUs (AMD EPYC 9R45).", "Our DFT code, HSE06 single point (12 atoms, 80 k-points): 84 s on 16 vCPUs (Intel Xeon).", "Our DFT code, r²SCAN single point with band energies (12 atoms, 100 k-points, bands at 4 k-points): 21 s on 4 vCPUs (Intel Xeon 6975P-C).", "Our DFT code, r²SCAN DFPT permittivity and Born charges with their ground state (12 atoms, 36 k-points): 15 min on 4 vCPUs (Intel Xeon Platinum 8488C).", "Our DFT code, r²SCAN DFPT Γ-point phonons with their ground state (12 atoms, 36 k-points): 75 min on 4 vCPUs (Intel Xeon 6975P-C).", "pydefect, finite-size charge corrections, 32 runs: 2 to 4 s each on 4 vCPUs (Intel Xeon), summing to 76 s.", "Its runs, timed or not, include those on the perfect crystal, and the semilocal search for the defect's structures."]}}